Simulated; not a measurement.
{"formula": "K2TiSi6O15", "space_group": "Cc", "property": "relaxed structure and formation energy", "method": {"name": "r²SCAN", "program": "dft", "known_error": "On oxides and halides in our tests, it missed measured formation enthalpies by 0.07 eV per atom and volumes by 1% on average. Its competing phases and elements may have used any of our builds. Put on one zero, their energies agreed within 0.13 meV per atom in nine of ten, but about one magnetic run in fifty ended in another state."}, "notes": ["A learned potential took the relaxation's first steps, and DFT finished it. No distortion of lower symmetry was looked for, except any that an order of spins or orbitals brings, so the crystal may be unstable against one.", "The hull is built from a list of measured and predicted phases of these elements, in the same method. Most of those were relaxed by a learned potential and then loosely by DFT, which in a few left the potential's cell as it was.", "In our tests the cohesive energies of 22 transition metals missed by 0.4 eV per atom on average, and a compound carries its elements' errors in proportion.", "A label such as K1 counts that element's sites, in the structure's order.", "The formation energy is relative to bcc K, ω-Ti (lower in r²SCAN than its usual form), diamond Si and O₂ molecules.", "In a wide-gap oxide of Ti, V, Nb, Ta, Mo or W, the gap in r²SCAN is typically 0 to 15% below the measured edge of absorption, by our tests."], "values": {"formation_energy_eV_per_atom": -2.988, "energy_above_hull_meV_per_atom": 0, "cohesive_energy_eV_per_atom": 6.2, "band_gap_eV": 4.08, "gap_is_direct": true, "least_direct_gap_eV": 4.08, "density_g_per_cm3": 2.68, "volume_Å3_per_atom": 13.81, "magnetic_order": "none", "dimensions_of_bonding": 3, "is_polar": true, "nearest_neighbours_Å": {"Si–O": 1.58, "Ti–O": 1.93, "K–O": 2.72}, "neighbours": {"K1": "10 O at 2.72 to 3.49 Å and 1 Si at 3.40 Å [1 more O at 3.75 Å]", "K2": "7 O at 2.73 to 3.18 Å [4 more O at 3.62 to 3.72 Å]", "Ti": "6 O (2 at 1.93, 3 at 1.96 and 1 at 1.97 Å) [TiO₆ octahedron, angles 87 to 95°]", "Si1, Si2, Si3, Si4, Si5 and Si6": "4 O at 1.58 to 1.65 Å [SiO₄ tetrahedron, angles 103 to 115°]", "O1": "2 Si at 1.61 Å (169° apart) and 1 K at 3.45 Å", "O2": "2 Si at 1.64 and 1.65 Å (124° apart) and 2 K at 3.05 and 3.15 Å", "O3, O5, O8 and O13": "2 Si at 1.63 to 1.65 Å (125 to 141° apart) and 1 K at 2.93 to 3.18 Å", "O4 and O6": "1 Si at 1.59 to 1.60 Å, 1 Ti at 1.93 to 1.96 Å (Si–O–Ti 131 to 133°) and 1 K at 2.90 to 3.23 Å", "O7": "2 Si at 1.63 Å (152° apart) and 1 K at 2.97 Å", "O9 and O11": "1 Si at 1.58 to 1.59 Å, 1 Ti at 1.93 to 1.96 Å (Si–O–Ti 131 to 150°) and 1 K at 2.82 to 2.85 Å", "O10 and O15": "2 Si at 1.61 to 1.63 Å (146° apart)", "O12": "1 Si at 1.59 Å, 1 Ti at 1.96 Å (Si–O–Ti 138°) and 2 K at 2.72 and 3.07 Å", "O14": "1 Si at 1.59 Å, 1 Ti at 1.97 Å (Si–O–Ti 134°) and 2 K at 2.73 and 2.93 Å"}, "shortest_distances_of_other_pairs_Å": {"Si–Si": 2.9, "Ti–Si": 3.21, "K–Ti": 3.53}, "lowest_mixture_of_other_formulas": [{"formula": "K2TiSi3O9", "space_group": "P6_3/m", "share_of_atoms": 0.625, "formation_energy_eV_per_atom": -2.968, "structure_is_from": "the Materials Project"}, {"formula": "SiO2", "space_group": "P3_221", "share_of_atoms": 0.375, "formation_energy_eV_per_atom": -3.021, "structure_is_from": "the Materials Project"}], "energy_above_that_mixture_meV_per_atom": 0}, "measured": ["Measured at an unlisted temperature: a = 12.570 Å, b = 7.253 Å, c = 15.082 Å and β = 106.49° (Nyman et al., Chemistry of Materials 13, 4603, 2001; COD 4002327). The relaxed volume is 0.5% larger. In the measured cell, the relaxed fractional coordinates put every atom within 0.10 Å of its measured place.", "Measured on K2TiSi6O15 (davanite, P-1): density 2.76 g/cm³.", "Measured: volume 13.73 Å³/atom (diffraction)."], "structure": {"cell": {"a": 12.581, "b": 7.247, "c": 15.161, "beta": 106.51}, "sites": [["K", "4a", 0, 0.0631, 0], ["K", "4a", 0.0366, 0.3203, 0.3127], ["Ti", "4a", 0.2907, 0.252, 0.8847], ["Si", "4a", 0.0562, 0.2223, 0.7302], ["Si", "4a", 0.2246, 0.0424, 0.2177], ["Si", "4a", 0.2242, 0.4835, 0.5458], ["Si", "4a", 0.2672, 0.0692, 0.5283], ["Si", "4a", 0.3301, 0.4099, 0.25], ["Si", "4a", 0.4927, 0.0493, 0.0413], ["O", "4a", 0.0355, 0.3304, 0.6338], ["O", "4a", 0.0955, 0.0126, 0.7123], ["O", "4a", 0.0994, 0.431, 0.0312], ["O", "4a", 0.1455, 0.3281, 0.8103], ["O", "4a", 0.2052, 0.2683, 0.5117], ["O", "4a", 0.2245, 0.0511, 0.9372], ["O", "4a", 0.2352, 0.0348, 0.1128], ["O", "4a", 0.2336, 0.2582, 0.2506], ["O", "4a", 0.2905, 0.4089, 0.9875], ["O", "4a", 0.2924, 0.4772, 0.6539], ["O", "4a", 0.3088, 0.0934, 0.785], ["O", "4a", 0.3607, 0.4545, 0.8359], ["O", "4a", 0.402, 0.1033, 0.5552], ["O", "4a", 0.4423, 0.1763, 0.9538], ["O", "4a", 0.4397, 0.2873, 0.2542]], "relaxed_in": "r²SCAN", "before_relaxation": {"source": "a measured one from the Crystallography Open Database", "space_group": "Cc", "cell": {"a": 12.57, "b": 7.253, "c": 15.082, "beta": 106.49}, "sites": [["K", "4a", 0, 0.074, 0], ["K", "4a", 0.0363, 0.324, 0.3106], ["Ti", "4a", 0.2873, 0.25, 0.886], ["Si", "4a", 0.0533, 0.221, 0.7305], ["Si", "4a", 0.2193, 0.047, 0.2179], ["Si", "4a", 0.2203, 0.478, 0.5451], ["Si", "4a", 0.2623, 0.069, 0.5295], ["Si", "4a", 0.3273, 0.41, 0.2486], ["Si", "4a", 0.4893, 0.051, 0.044], ["O", "4a", 0.0263, 0.329, 0.6355], ["O", "4a", 0.0973, 0.017, 0.7165], ["O", "4a", 0.0973, 0.44, 0.0315], ["O", "4a", 0.1423, 0.328, 0.8105], ["O", "4a", 0.2063, 0.269, 0.5115], ["O", "4a", 0.2183, 0.049, 0.9365], ["O", "4a", 0.2293, 0.031, 0.1135], ["O", "4a", 0.2363, 0.258, 0.2545], ["O", "4a", 0.2843, 0.409, 0.9865], ["O", "4a", 0.2873, 0.484, 0.6523], ["O", "4a", 0.3073, 0.086, 0.7855], ["O", "4a", 0.3523, 0.454, 0.8345], ["O", "4a", 0.3963, 0.095, 0.5545], ["O", "4a", 0.4383, 0.181, 0.9575], ["O", "4a", 0.4383, 0.298, 0.2555]]}}, "notes_on_the_results": {"notes": ["Through its 6 O, Ti shares corners with 6 Si. Through its 4 O, each Si shares corners with 1 Ti and 3 Si (Si–O–Si 124 to 169°). That count leaves out K.", "Another structure of this formula, a measured one (COD 9009616) in space group P-1, lies 3 meV per atom below the crystal, which counts as a tie, and its volume is about 4% smaller.", "The relaxed crystal is itself among the listed phases, one from the Materials Project, and the Materials Project or the COD lists a sample in its space group.", "No moments survive from a start with parallel spins.", "The band gap is direct, at the zone-boundary point k = (0.5, 0.5, 0). The conduction bands are as low at the zone-boundary point k = (0.5, 0.5, −0.5), to within 0.01 eV. Here k is in the reciprocal axes of the conventional cell."]}, "run_times": {"relaxation_and_ground_state": ["The learned potential PET-MAD, first guess at the structure, which DFT may not use (48 atoms): 31 s on 4 vCPUs (AMD EPYC).", "r²SCAN single point, 2 runs (48 atoms): 24 s (15 k-points, spin-polarised) and 27 s (64 k-points) on 16 vCPUs (AMD EPYC).", "r²SCAN relaxation (48 atoms, 15 k-points, 5 steps): 19 s on 16 vCPUs (AMD EPYC).", "r²SCAN single point with band energies, 2 runs (48 atoms, 15 k-points): 39 s (bands at 38 k-points) and 1.9 min (bands at 54 k-points) on 16 vCPUs.", "Together these used 61 vCPU-minutes."]}}